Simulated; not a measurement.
{"formula": "KYbSiS4", "space_group": "P2_1", "property": "relaxed structure and formation energy", "method": {"name": "r²SCAN", "program": "our DFT code", "known_error": "On compounds other than oxides and halides in our tests, it missed measured formation enthalpies by 0.06 eV per atom and volumes by 1.6% on average."}, "notes": ["The values with spin–orbit coupling rest on a further run, with no atom moved and the spins started along c. All the others leave it out. In our tests on six compounds, our DFT code and VASP differed by 0.01 eV per atom on average in the coupling's effect on the formation energy.", "The hull is built from a list of measured and predicted phases of these elements, in the same method. Most of those were relaxed by a learned potential and then loosely by DFT, which in a few left the potential's cell as it was.", "A label such as S1 counts that element's sites, in the structure's order.", "The formation energy is relative to bcc K, fcc Yb, diamond Si and orthorhombic S₈.", "r²SCAN binds trivalent Yb too weakly, by about 0.6 eV for each Yb atom beyond its usual error, and divalent YbCl₂ by 0.4, in our tests against measurement. It also puts Yb's filled 4f levels too high, which narrows the gap of a compound of divalent Yb or closes it.", "Its gap is called direct or indirect in the zone of the magnetic cell, which is twice as large as the crystal's primitive cell and folds its bands.", "Beside the open 4f shell of trivalent Ce, Eu or Yb, the gap in r²SCAN usually opens at the 4f levels, and was 4 to 8 times too narrow in our tests on five oxides.", "r²SCAN can choose the wrong magnetic order, or give one to a crystal that really has none."], "caution": "Some of these results are doubtful; see the notes after them.", "values": {"formation_energy_eV_per_atom": -1.502, "energy_above_hull_meV_per_atom": 0, "cohesive_energy_eV_per_atom": 4.27, "band_gap_eV": 0.26, "gap_is_direct": true, "least_direct_gap_eV": 0.26, "density_g_per_cm3": 3.54, "volume_Å3_per_atom": 24.66, "magnetic_order": "antiferromagnetic", "kind_of_order_is_decided_in_this_method": true, "net_moment_μB_per_formula_unit": 0.0, "formation_energy_with_spin_orbit_eV_per_atom": -1.514, "band_gap_with_spin_orbit_eV": 0.26, "dimensions_of_bonding": 3, "is_polar": true, "nearest_neighbours_Å": {"Si–S": 2.1, "Yb–S": 2.75, "K–S": 3.22}, "neighbours": {"K": "8 S at 3.22 to 3.61 Å [1 more S at 4.23 Å]", "Yb": "7 S at 2.75 to 2.90 Å", "Si": "4 S (1 at 2.10, 2 at 2.12 and 1 at 2.13 Å) [SiS₄ tetrahedron, angles 102 to 115°]", "S1": "1 Si at 2.12 Å, 2 Yb at 2.75 and 2.87 Å and 1 K at 3.22 Å", "S2": "1 Si at 2.10 Å, 1 Yb at 2.75 Å and 3 K (1 at 3.24, 1 at 3.37 and 1 at 3.61 Å)", "S3 and S4": "1 Si at 2.12 to 2.13 Å, 2 Yb at 2.77 to 2.90 Å and 2 K at 3.32 to 3.54 Å"}, "shortest_distances_of_other_pairs_Å": {"Yb–Si": 3.35, "K–Si": 3.82}, "lowest_mixture_of_other_formulas": [{"formula": "K2Si2S5", "space_group": "C2/c", "share_of_atoms": 0.643, "formation_energy_eV_per_atom": -1.166, "structure_is_from": "OQMD"}, {"formula": "Yb8S11", "space_group": "Cmcm", "share_of_atoms": 0.339, "formation_energy_eV_per_atom": -2.197, "structure_is_by_analogy": true}, {"formula": "S", "share_of_atoms": 0.018}], "energy_above_that_mixture_meV_per_atom": -7}, "measured": ["Measured at 298 K: a = 6.316 Å, b = 6.557 Å, c = 8.571 Å and β = 108.09° (Zeitschrift für Kristallographie - New Crystal Structures 220, 293, 2005; COD 8102900). The relaxed volume is 2.3% larger. In the measured cell, the relaxed fractional coordinates put every atom within 0.07 Å of its measured place.", "Measured on KYbSiS4 (monoclinic): band gap 2.34 eV (single crystal).", "Measured on KYbSiS4 (monoclinic): density 3.621 g/cm³ (single crystal, calculated from X-ray cell, X-ray diffraction).", "Measured: volume 24.10 Å³/atom (298 K, diffraction)."], "structure": {"cell": {"a": 6.398, "b": 6.619, "c": 8.54, "beta": 107.35}, "sites": [["K", "2a", 0.2347, 0, 0.4359], ["Yb", "2a", 0.2658, 0.97, 0.947], ["Si", "2a", 0.2797, 0.5182, 0.1737], ["S", "2a", 0.0735, 0.5758, 0.9329], ["S", "2a", 0.0827, 0.5195, 0.3313], ["S", "2a", 0.4779, 0.2479, 0.7804], ["S", "2a", 0.4717, 0.2515, 0.1973]], "relaxed_in": "r²SCAN", "before_relaxation": {"source": "a measured one from the Crystallography Open Database", "space_group": "P2_1", "cell": {"a": 6.316, "b": 6.557, "c": 8.571, "beta": 108.09}, "sites": [["K", "2a", 0.2301, 0, 0.4358], ["Yb", "2a", 0.2693, 0.9786, 0.9505], ["Si", "2a", 0.2821, 0.5157, 0.174], ["S", "2a", 0.0746, 0.5715, 0.931], ["S", "2a", 0.0833, 0.5148, 0.3298], ["S", "2a", 0.4751, 0.2507, 0.7815], ["S", "2a", 0.4825, 0.2515, 0.2002]]}}, "notes_on_the_results": {"notes": ["DFT reaches this structure both by itself and after a learned potential has taken the relaxation's first steps. No distortion of lower symmetry was looked for, except any that an order of spins or orbitals brings, so the crystal may be unstable against one.", "Through its 7 S, Yb shares edges with 2 Yb and 3 Si, and corners with 2 Yb and 1 Si. Through its 4 S, Si shares edges with 3 Yb, and a corner with 1 Yb. That count leaves out K.", "Learned potentials relaxed some other structures of this formula and put them higher, and DFT didn't calculate them, so one may still be lower. The nearest is in space group P2_1/m, and is estimated to lie about 15 meV per atom higher.", "The relaxed crystal is itself among the listed phases, and the Materials Project or the COD lists a sample in its space group.", "Spin–orbit coupling changes the gap by at most a third, and on average narrows the direct gaps by under a third of the least one, so the bands are taken not to be inverted by it."]}, "run_times": {"relaxation_and_ground_state": ["Our DFT code, r²SCAN single point, 7 runs (14 atoms): from 13 s (36 k-points, light settings) to 1.8 min (36 k-points, spin-polarised) on 4 vCPUs (AMD EPYC), summing to 5.8 min.", "Our DFT code, r²SCAN single point, 14 runs (spin-polarised): from 17 s (14 atoms, 36 k-points, light settings) to 2.0 min (28 atoms, 63 k-points) on 16 vCPUs, summing to 11 min.", "Our DFT code, r²SCAN relaxation, 3 runs (14 atoms, spin-polarised): from 53 s (30 k-points, 5 steps) to 8.3 min (120 k-points, 16 steps) on 16 vCPUs (AMD EPYC), summing to 10 min.", "Our DFT code, r²SCAN single point with band energies, 3 runs (28 atoms, spin-polarised): from 97 s (24 k-points, bands at 12 k-points) to 3.8 min (63 k-points, bands at 134 k-points) on 16 vCPUs (AMD EPYC), summing to 8.2 min.", "Our DFT code, r²SCAN+SOC single point with band energies, 2 runs (28 atoms, 24 k-points): 11 min (bands at 12 k-points) and 62 min (with a search for the band edges over many further k-points) on 16 vCPUs (AMD EPYC).", "Together these used 28 vCPU-hours."]}}